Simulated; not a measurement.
{"material": "amorphous Zr₀.₈Ge₀.₂O₂ on 4H-SiC", "family": "amorphous insulators on GaN and silicon carbide", "design": {"channel": "4H-SiC", "host": "Zr", "guest": "Ge", "share": 0.2, "nitrogen": 0}, "what": "one periodic stack of amorphous Zr₀.₈Ge₀.₂O₂ and 4H-SiC(0001), with two interfaces", "formula": "Zr24C120Ge6H24O72Si120", "method": "Quenched from the melt with the learned potential PET-MAD, and partly relaxed in r²SCAN with the channel's inner planes held. The barriers use this stack's line-up, HSE06 edges for the channel, and dielectric-dependent PBE0 edges for the vibrating glass. The channel is two mirrored halves, whose backs are capped with hydrogen and face each other across a gap.", "check_against_measurements": {"summary": "Barriers for holes were compared with 18 photoemission values from three groups, mostly of simple oxides on GaN. A change of insulator within one group's values was 0.63 eV off, against 1.03 eV for predicting no change, but among the metal oxides alone it was hardly better than predicting no change. Barriers for electrons failed the same check (1.6 eV off, no better than no change), and oxynitrides, the interface's own dipole and the other properties are unchecked.", "properties": {"barrier for holes": {"bar": "missed, with an error in a change of 0.63 eV, where 0.5 was allowed and predicting no change gives 1.03", "least_change_taken_as_resolved": "0.65 eV"}}, "failed": {"barrier for electrons": "an error in a change of 1.63 eV, against a bar of 0.50 and 1.60 for predicting no change"}}, "known_limit": "Against 12 measured cases on GaN and SiC, ten of this method's conduction edges were within about 0.8 eV, as often high as low. MgO's was about 3 eV too low, and that of an oxide of Al and Ti 1.5 eV too high. So a change in the barrier for electrons between insulators was no better than predicting none.", "caveats": ["By our own rule, a cell is partly crystallised if its cations' strongest Bragg peak is over half a perfect crystal's. Glassy ones have 0.15 to 0.4 of it, and some lie between.", "The hybrid's gaps of these glasses can miss those of real films by about 2 eV either way. Silica's is 9.9 eV against a measured 8.9 (Afanas'ev and Stesmans, 2000), and MgO's barriers on GaN are 2.3 eV for holes and 0.1 for electrons, against a measured 1.2 and 2.8 (Supardan and colleagues, 2019)."], "quench_ps": 13.8, "partly_crystallised": false, "strongest_bragg_peak_of_the_cations": 0.328, "barriers_ev": {"electrons": 0.242, "holes": 2.466}, "r2scan_gap_at_one_k_point_ev": 2.617, "largest_force_left_ev_angstrom": 0.067, "structure_from_learned_potential": {"lattice_angstrom": [[9.228, 5.328, 0.0], [-9.228, 5.328, 0.0], [0.0, 0.0, 43.81]], "sites_fractional": [["Si", 0.0043, 0.5015, 0.6261], ["Si", 0.1698, 0.8315, 0.6257], ["Si", 0.0015, 1.0, 0.6258], ["Si", 0.1713, 0.3342, 0.6273], ["Si", 0.3331, 0.6638, 0.6254], ["Si", 0.334, 0.1667, 0.625], ["Si", 0.5018, 0.5004, 0.6243], ["Si", 0.6679, 0.8293, 0.6249], ["Si", 0.5006, 0.0025, 0.626], ["Si", 0.6715, 0.3325, 0.6261], ["Si", 0.8323, 0.6624, 0.6255], ["Si", 0.8332, 0.1624, 0.6257], ["C", 0.169, 0.6668, 0.6105], ["C", 0.334, 0.9993, 0.611], ["C", 0.1673, 0.1669, 0.6114], ["C", 0.3349, 0.4989, 0.6108], ["C", 0.5017, 0.8338, 0.6125], ["C", 0.5036, 0.3336, 0.6118], ["C", 0.6681, 0.6653, 0.6103], ["C", 0.8333, 0.9973, 0.6111], ["C", 0.6686, 0.1655, 0.6111], ["C", 0.8358, 0.499, 0.6114], ["C", 0.0012, 0.8314, 0.6124], ["C", 0.0014, 0.3311, 0.6128], ["Si", 0.167, 0.6668, 0.568], ["Si", 0.3333, 0.9996, 0.5681], ["Si", 0.1666, 0.1669, 0.5683], ["Si", 0.3331, 0.4995, 0.568], ["Si", 0.5002, 0.8336, 0.5685], ["Si", 0.5007, 0.3334, 0.5683], ["Si", 0.6669, 0.6665, 0.5676], ["Si", 0.8332, 0.9996, 0.568], ["Si", 0.667, 0.1665, 0.5681], ["Si", 0.8337, 0.4998, 0.5683], ["Si", 0.0003, 0.8329, 0.5686], ["Si", 0.0003, 0.3328, 0.5688], ["C", 0.1667, 0.5, 0.5538], ["C", 0.3333, 0.8333, 0.5538], ["C", 0.1667, 1.0, 0.5538], ["C", 0.3333, 0.3333, 0.5538], ["C", 0.5, 0.6667, 0.5538], ["C", 0.5, 0.1667, 0.5538], ["C", 0.6667, 0.5, 0.5538], ["C", 0.8333, 0.8333, 0.5538], ["C", 0.6667, 1.0, 0.5538], ["C", 0.8333, 0.3333, 0.5538], ["C", 0.0, 0.6667, 0.5538], ["C", 0.0, 0.1667, 0.5538], ["Si", 0.1667, 0.5, 0.5106], ["Si", 0.3333, 0.8333, 0.5106], ["Si", 0.1667, 1.0, 0.5106], ["Si", 0.3333, 0.3333, 0.5106], ["Si", 0.5, 0.6667, 0.5106], ["Si", 0.5, 0.1667, 0.5106], ["Si", 0.6667, 0.5, 0.5106], ["Si", 0.8333, 0.8333, 0.5106], ["Si", 0.6667, 1.0, 0.5106], ["Si", 0.8333, 0.3333, 0.5106], ["Si", 0.0, 0.6667, 0.5106], ["Si", 0.0, 0.1667, 0.5106], ["C", 0.1667, 0.6667, 0.4962], ["C", 0.3333, 0.0, 0.4962], ["C", 0.1667, 0.1667, 0.4962], ["C", 0.3333, 0.5, 0.4962], ["C", 0.5, 0.8333, 0.4962], ["C", 0.5, 0.3333, 0.4962], ["C", 0.6667, 0.6667, 0.4962], ["C", 0.8333, 0.0, 0.4962], ["C", 0.6667, 0.1667, 0.4962], ["C", 0.8333, 0.5, 0.4962], ["C", 0.0, 0.8333, 0.4962], ["C", 0.0, 0.3333, 0.4962], ["Si", 0.1667, 0.6667, 0.4531], ["Si", 0.3333, 0.0, 0.4531], ["Si", 0.1667, 0.1667, 0.4531], ["Si", 0.3333, 0.5, 0.4531], ["Si", 0.5, 0.8333, 0.4531], ["Si", 0.5, 0.3333, 0.4531], ["Si", 0.6667, 0.6667, 0.4531], ["Si", 0.8333, 0.0, 0.4531], ["Si", 0.6667, 0.1667, 0.4531], ["Si", 0.8333, 0.5, 0.4531], ["Si", 0.0, 0.8333, 0.4531], ["Si", 0.0, 0.3333, 0.4531], ["C", 1.0, 0.5, 0.4389], ["C", 0.1667, 0.8333, 0.4389], ["C", 0.0, 0.0, 0.4389], ["C", 0.1667, 0.3333, 0.4389], ["C", 0.3333, 0.6667, 0.4389], ["C", 0.3333, 0.1667, 0.4389], ["C", 0.5, 0.5, 0.4389], ["C", 0.6667, 0.8333, 0.4389], ["C", 0.5, 1.0, 0.4389], ["C", 0.6667, 0.3333, 0.4389], ["C", 0.8333, 0.6667, 0.4389], ["C", 0.8333, 0.1667, 0.4389], ["Si", 1.0, 0.5, 0.3956], ["Si", 0.1667, 0.8333, 0.3956], ["Si", 0.0, 0.0, 0.3956], ["Si", 0.1667, 0.3333, 0.3956], ["Si", 0.3333, 0.6667, 0.3956], ["Si", 0.3333, 0.1667, 0.3956], ["Si", 0.5, 0.5, 0.3956], ["Si", 0.6667, 0.8333, 0.3956], ["Si", 0.5, 1.0, 0.3956], ["Si", 0.6667, 0.3333, 0.3956], ["Si", 0.8333, 0.6667, 0.3956], ["Si", 0.8333, 0.1667, 0.3956], ["C", 0.1667, 0.6667, 0.3812], ["C", 0.3333, 0.0, 0.3812], ["C", 0.1667, 0.1667, 0.3812], ["C", 0.3333, 0.5, 0.3812], ["C", 0.5, 0.8333, 0.3812], ["C", 0.5, 0.3333, 0.3812], ["C", 0.6667, 0.6667, 0.3812], ["C", 0.8333, 0.0, 0.3812], ["C", 0.6667, 0.1667, 0.3812], ["C", 0.8333, 0.5, 0.3812], ["C", 0.0, 0.8333, 0.3812], ["C", 0.0, 0.3333, 0.3812], ["H", 0.1667, 0.6667, 0.3568], ["H", 0.3333, 0.0, 0.3568], ["H", 0.1667, 0.1667, 0.3568], ["H", 0.3333, 0.5, 0.3568], ["H", 0.5, 0.8333, 0.3568], ["H", 0.5, 0.3333, 0.3568], ["H", 0.6667, 0.6667, 0.3568], ["H", 0.8333, 0.0, 0.3568], ["H", 0.6667, 0.1667, 0.3568], ["H", 0.8333, 0.5, 0.3568], ["H", 0.0, 0.8333, 0.3568], ["H", 0.0, 0.3333, 0.3568], ["Si", 0.9998, 0.5086, 0.0008], ["Si", 0.169, 0.8356, 0.9988], ["Si", 0.0003, 0.0055, 0.9991], ["Si", 0.1664, 0.3384, 0.0001], ["Si", 0.3379, 0.675, 0.0006], ["Si", 0.3297, 0.1722, 0.9977], ["Si", 0.5003, 0.5048, 0.9991], ["Si", 0.6675, 0.8404, 0.9994], ["Si", 0.5011, 0.0101, 0.0009], ["Si", 0.6678, 0.3434, 0.9987], ["Si", 0.8337, 0.6727, 0.9996], ["Si", 0.8328, 0.1731, 0.0002], ["C", 0.1693, 0.6713, 0.0144], ["C", 0.3315, 0.0057, 0.0133], ["C", 0.1658, 0.1721, 0.0141], ["C", 0.3338, 0.5052, 0.0139], ["C", 0.5016, 0.8409, 0.0146], ["C", 0.4982, 0.3369, 0.0131], ["C", 0.6662, 0.6719, 0.0136], ["C", 0.8338, 0.005, 0.0138], ["C", 0.6675, 0.1753, 0.0142], ["C", 0.8337, 0.5063, 0.0148], ["C", 0.0025, 0.8385, 0.0132], ["C", 0.0011, 0.3402, 0.0141], ["Si", 0.1671, 0.6675, 0.0575], ["Si", 0.3326, 0.0012, 0.0569], ["Si", 0.1667, 0.1676, 0.0571], ["Si", 0.3334, 0.5007, 0.0573], ["Si", 0.5004, 0.8345, 0.0576], ["Si", 0.4995, 0.3336, 0.0567], ["Si", 0.6665, 0.6674, 0.057], ["Si", 0.8334, 0.0006, 0.0571], ["Si", 0.6668, 0.1685, 0.0573], ["Si", 0.8331, 0.5008, 0.0575], ["Si", 0.0007, 0.8343, 0.0568], ["Si", 0.0003, 0.3344, 0.0574], ["C", 0.1667, 0.5, 0.0717], ["C", 0.3333, 0.8333, 0.0717], ["C", 0.1667, 1.0, 0.0717], ["C", 0.3333, 0.3333, 0.0717], ["C", 0.5, 0.6667, 0.0717], ["C", 0.5, 0.1667, 0.0717], ["C", 0.6667, 0.5, 0.0717], ["C", 0.8333, 0.8333, 0.0717], ["C", 0.6667, 1.0, 0.0717], ["C", 0.8333, 0.3333, 0.0717], ["C", 0.0, 0.6667, 0.0717], ["C", 0.0, 0.1667, 0.0717], ["Si", 0.1667, 0.5, 0.1149], ["Si", 0.3333, 0.8333, 0.1149], ["Si", 0.1667, 1.0, 0.1149], ["Si", 0.3333, 0.3333, 0.1149], ["Si", 0.5, 0.6667, 0.1149], ["Si", 0.5, 0.1667, 0.1149], ["Si", 0.6667, 0.5, 0.1149], ["Si", 0.8333, 0.8333, 0.1149], ["Si", 0.6667, 1.0, 0.1149], ["Si", 0.8333, 0.3333, 0.1149], ["Si", 0.0, 0.6667, 0.1149], ["Si", 0.0, 0.1667, 0.1149], ["C", 0.1667, 0.6667, 0.1293], ["C", 0.3333, 0.0, 0.1293], ["C", 0.1667, 0.1667, 0.1293], ["C", 0.3333, 0.5, 0.1293], ["C", 0.5, 0.8333, 0.1293], ["C", 0.5, 0.3333, 0.1293], ["C", 0.6667, 0.6667, 0.1293], ["C", 0.8333, 0.0, 0.1293], ["C", 0.6667, 0.1667, 0.1293], ["C", 0.8333, 0.5, 0.1293], ["C", 0.0, 0.8333, 0.1293], ["C", 0.0, 0.3333, 0.1293], ["Si", 0.1667, 0.6667, 0.1724], ["Si", 0.3333, 0.0, 0.1724], ["Si", 0.1667, 0.1667, 0.1724], ["Si", 0.3333, 0.5, 0.1724], ["Si", 0.5, 0.8333, 0.1724], ["Si", 0.5, 0.3333, 0.1724], ["Si", 0.6667, 0.6667, 0.1724], ["Si", 0.8333, 0.0, 0.1724], ["Si", 0.6667, 0.1667, 0.1724], ["Si", 0.8333, 0.5, 0.1724], ["Si", 0.0, 0.8333, 0.1724], ["Si", 0.0, 0.3333, 0.1724], ["C", 1.0, 0.5, 0.1867], ["C", 0.1667, 0.8333, 0.1867], ["C", 0.0, 0.0, 0.1867], ["C", 0.1667, 0.3333, 0.1867], ["C", 0.3333, 0.6667, 0.1867], ["C", 0.3333, 0.1667, 0.1867], ["C", 0.5, 0.5, 0.1867], ["C", 0.6667, 0.8333, 0.1867], ["C", 0.5, 1.0, 0.1867], ["C", 0.6667, 0.3333, 0.1867], ["C", 0.8333, 0.6667, 0.1867], ["C", 0.8333, 0.1667, 0.1867], ["Si", 1.0, 0.5, 0.2299], ["Si", 0.1667, 0.8333, 0.2299], ["Si", 0.0, 0.0, 0.2299], ["Si", 0.1667, 0.3333, 0.2299], ["Si", 0.3333, 0.6667, 0.2299], ["Si", 0.3333, 0.1667, 0.2299], ["Si", 0.5, 0.5, 0.2299], ["Si", 0.6667, 0.8333, 0.2299], ["Si", 0.5, 1.0, 0.2299], ["Si", 0.6667, 0.3333, 0.2299], ["Si", 0.8333, 0.6667, 0.2299], ["Si", 0.8333, 0.1667, 0.2299], ["C", 0.1667, 0.6667, 0.2443], ["C", 0.3333, 0.0, 0.2443], ["C", 0.1667, 0.1667, 0.2443], ["C", 0.3333, 0.5, 0.2443], ["C", 0.5, 0.8333, 0.2443], ["C", 0.5, 0.3333, 0.2443], ["C", 0.6667, 0.6667, 0.2443], ["C", 0.8333, 0.0, 0.2443], ["C", 0.6667, 0.1667, 0.2443], ["C", 0.8333, 0.5, 0.2443], ["C", 0.0, 0.8333, 0.2443], ["C", 0.0, 0.3333, 0.2443], ["H", 0.1667, 0.6667, 0.2687], ["H", 0.3333, 0.0, 0.2687], ["H", 0.1667, 0.1667, 0.2687], ["H", 0.3333, 0.5, 0.2687], ["H", 0.5, 0.8333, 0.2687], ["H", 0.5, 0.3333, 0.2687], ["H", 0.6667, 0.6667, 0.2687], ["H", 0.8333, 0.0, 0.2687], ["H", 0.6667, 0.1667, 0.2687], ["H", 0.8333, 0.5, 0.2687], ["H", 0.0, 0.8333, 0.2687], ["H", 0.0, 0.3333, 0.2687], ["O", 0.3057, 0.8465, 0.7165], ["O", 0.1569, 0.8561, 0.7912], ["O", 0.8034, 0.278, 0.7364], ["Zr", 0.8202, 0.0954, 0.8779], ["Zr", 0.7903, 0.5226, 0.9304], ["O", 0.5714, 0.7411, 0.8481], ["O", 0.8069, 0.7969, 0.714], ["O", 0.7192, 0.629, 0.8048], ["O", 0.3509, 0.6855, 0.962], ["O", 0.0093, 0.5664, 0.7229], ["O", 0.6378, 0.967, 0.7135], ["O", 0.3205, 0.8088, 0.9102], ["O", 0.3092, 0.1721, 0.9605], ["Zr", 0.8499, 0.3162, 0.8204], ["O", 0.5672, 0.5865, 0.7163], ["O", 0.1672, 0.3438, 0.9612], ["O", 0.6964, 0.4418, 0.7555], ["O", 0.1337, 0.3748, 0.7469], ["Zr", 0.9323, 0.0306, 0.8128], ["Zr", 0.3054, 0.0178, 0.6933], ["O", 0.3342, 0.3145, 0.7255], ["Zr", 0.6697, 0.1686, 0.6914], ["O", 0.1308, 0.9994, 0.8988], ["O", 0.8171, 0.1398, 0.6639], ["O", 0.9088, 0.2044, 0.7881], ["Zr", 0.342, 0.5069, 0.9334], ["O", 0.8271, 0.3706, 0.9121], ["O", 0.4257, 0.2427, 0.7825], ["Zr", 0.9676, 0.3395, 0.9333], ["O", 0.2465, 0.4204, 0.8074], ["O", 0.7747, 0.049, 0.8342], ["Ge", 0.8893, 0.5146, 0.7526], ["Zr", 0.4286, 0.6232, 0.808], ["Zr", 0.2393, 0.3636, 0.8544], ["O", 0.6466, 0.2397, 0.8049], ["O", 0.4443, 0.4097, 0.8424], ["O", 0.0767, 0.1702, 0.8449], ["O", 0.9143, 0.6947, 0.7622], ["O", 0.9899, 0.0019, 0.6627], ["O", 0.8604, 0.8924, 0.7742], ["O", 0.9532, 0.4947, 0.7888], ["O", 0.6059, 0.971, 0.8938], ["O", 0.8288, 0.6689, 0.9627], ["O", 0.5006, 0.0206, 0.6636], ["Zr", 0.4639, 0.8207, 0.7385], ["O", 0.5016, 0.6874, 0.9061], ["O", 0.5116, 0.5165, 0.6623], ["O", 0.8126, 0.648, 0.663], ["Zr", 0.0547, 0.9229, 0.7588], ["O", 0.6756, 0.3691, 0.962], ["Ge", 0.9513, 0.2517, 0.7496], ["Zr", 0.6961, 0.6765, 0.759], ["O", 0.1936, 0.3475, 0.6642], ["O", 0.5711, 0.7658, 0.7706], ["O", 0.8195, 0.8948, 0.8861], ["O", 0.5046, 0.0152, 0.9635], ["O", 0.9176, 0.3025, 0.8606], ["O", 0.3159, 0.7057, 0.7853], ["O", 0.4835, 0.5019, 0.78], ["O", 0.0001, 0.5215, 0.9627], ["O", 0.0063, 0.0146, 0.962], ["Zr", 0.3448, 0.4571, 0.6971], ["O", 0.391, 0.8974, 0.8346], ["O", 0.1632, 0.5341, 0.9192], ["O", 0.5008, 0.1499, 0.717], ["O", 0.1838, 0.8321, 0.6637], ["O", 0.0567, 0.7212, 0.8525], ["O", 0.0026, 0.6825, 0.9138], ["Zr", 0.5248, 0.8835, 0.9368], ["O", 0.4862, 0.5058, 0.9616], ["O", 0.2963, 0.5882, 0.8527], ["O", 0.4556, 0.9792, 0.7699], ["Ge", 0.6565, 0.7279, 0.8823], ["O", 0.6587, 0.8498, 0.9621], ["Zr", 0.2742, 0.3165, 0.7687], ["Zr", 0.1486, 0.1378, 0.9307], ["O", 0.1202, 0.1112, 0.7822], ["O", 0.9343, 0.8581, 0.8342], ["Ge", 0.6813, 0.6645, 0.6842], ["Zr", 0.5644, 0.2056, 0.7618], ["Zr", 0.8459, 0.9858, 0.6937], ["O", 0.1801, 0.8232, 0.9615], ["O", 0.0207, 0.5181, 0.6625], ["Zr", 0.9353, 0.674, 0.8158], ["O", 0.6759, 0.8149, 0.6632], ["O", 0.3291, 0.62, 0.7189], ["O", 0.3301, 0.162, 0.6618], ["O", 0.7369, 0.6231, 0.892], ["Ge", 0.3233, 0.8661, 0.7976], ["Zr", 0.5892, 0.4143, 0.8132], ["Zr", 0.9838, 0.8184, 0.8807], ["O", 0.1458, 0.9926, 0.7197], ["Ge", 0.1548, 0.6922, 0.9334], ["O", 0.6831, 0.321, 0.6632], ["Zr", 0.1738, 0.6542, 0.6927], ["Zr", 0.4056, 0.7881, 0.8697], ["O", 0.8387, 0.19, 0.9634], ["O", 0.7886, 0.4722, 0.8344], ["O", 0.2803, 0.3492, 0.9019], ["O", 0.3257, 0.6536, 0.6623], ["O", 0.9841, 0.1806, 0.9104], ["O", 0.9425, 0.1122, 0.7275]]}, "structure_after_r2scan": {"lattice_angstrom": [[9.228, 5.328, 0.0], [-9.228, 5.328, 0.0], [0.0, 0.0, 43.81]], "sites_fractional": [["Si", 0.0027, 0.4997, 0.6261], ["Si", 0.1682, 0.8295, 0.6257], ["Si", 0.0005, 0.9984, 0.6258], ["Si", 0.1706, 0.3327, 0.6271], ["Si", 0.3319, 0.662, 0.6255], ["Si", 0.3327, 0.1647, 0.6252], ["Si", 0.5011, 0.4989, 0.624], ["Si", 0.6667, 0.8272, 0.6249], ["Si", 0.4991, 0.0001, 0.6258], ["Si", 0.6701, 0.3308, 0.626], ["Si", 0.8316, 0.6608, 0.6254], ["Si", 0.8321, 0.1606, 0.6258], ["C", 0.1679, 0.6651, 0.6106], ["C", 0.3327, 0.9977, 0.6111], ["C", 0.1664, 0.1653, 0.6115], ["C", 0.3343, 0.4977, 0.6108], ["C", 0.5007, 0.832, 0.6127], ["C", 0.5021, 0.3316, 0.6119], ["C", 0.6676, 0.6639, 0.6103], ["C", 0.8324, 0.9957, 0.6113], ["C", 0.6676, 0.1638, 0.6112], ["C", 0.8347, 0.4974, 0.6115], ["C", 0.0002, 0.8301, 0.6125], ["C", 0.0004, 0.3297, 0.613], ["Si", 0.1668, 0.6665, 0.568], ["Si", 0.333, 0.9993, 0.5681], ["Si", 0.1664, 0.1666, 0.5684], ["Si", 0.333, 0.4993, 0.568], ["Si", 0.5001, 0.8333, 0.5685], ["Si", 0.5004, 0.3329, 0.5683], ["Si", 0.6669, 0.6663, 0.5676], ["Si", 0.833, 0.9993, 0.5681], ["Si", 0.6669, 0.1662, 0.5681], ["Si", 0.8336, 0.4995, 0.5683], ["Si", 0.0001, 0.8326, 0.5686], ["Si", 0.0001, 0.3325, 0.5689], ["C", 0.1667, 0.5, 0.5538], ["C", 0.3333, 0.8333, 0.5538], ["C", 0.1667, 1.0, 0.5538], ["C", 0.3333, 0.3333, 0.5538], ["C", 0.5, 0.6667, 0.5538], ["C", 0.5, 0.1667, 0.5538], ["C", 0.6667, 0.5, 0.5538], ["C", 0.8333, 0.8333, 0.5538], ["C", 0.6667, 1.0, 0.5538], ["C", 0.8333, 0.3333, 0.5538], ["C", 0.0, 0.6667, 0.5538], ["C", 0.0, 0.1667, 0.5538], ["Si", 0.1667, 0.5, 0.5106], ["Si", 0.3333, 0.8333, 0.5106], ["Si", 0.1667, 1.0, 0.5106], ["Si", 0.3333, 0.3333, 0.5106], ["Si", 0.5, 0.6667, 0.5106], ["Si", 0.5, 0.1667, 0.5106], ["Si", 0.6667, 0.5, 0.5106], ["Si", 0.8333, 0.8333, 0.5106], ["Si", 0.6667, 1.0, 0.5106], ["Si", 0.8333, 0.3333, 0.5106], ["Si", 0.0, 0.6667, 0.5106], ["Si", 0.0, 0.1667, 0.5106], ["C", 0.1667, 0.6667, 0.4962], ["C", 0.3333, 0.0, 0.4962], ["C", 0.1667, 0.1667, 0.4962], ["C", 0.3333, 0.5, 0.4962], ["C", 0.5, 0.8333, 0.4962], ["C", 0.5, 0.3333, 0.4962], ["C", 0.6667, 0.6667, 0.4962], ["C", 0.8333, 0.0, 0.4962], ["C", 0.6667, 0.1667, 0.4962], ["C", 0.8333, 0.5, 0.4962], ["C", 0.0, 0.8333, 0.4962], ["C", 0.0, 0.3333, 0.4962], ["Si", 0.1667, 0.6667, 0.4531], ["Si", 0.3333, 0.0, 0.4531], ["Si", 0.1667, 0.1667, 0.4531], ["Si", 0.3333, 0.5, 0.4531], ["Si", 0.5, 0.8333, 0.4531], ["Si", 0.5, 0.3333, 0.4531], ["Si", 0.6667, 0.6667, 0.4531], ["Si", 0.8333, 0.0, 0.4531], ["Si", 0.6667, 0.1667, 0.4531], ["Si", 0.8333, 0.5, 0.4531], ["Si", 0.0, 0.8333, 0.4531], ["Si", 0.0, 0.3333, 0.4531], ["C", 1.0, 0.5, 0.4389], ["C", 0.1667, 0.8333, 0.4389], ["C", 0.0, 0.0, 0.4389], ["C", 0.1667, 0.3333, 0.4389], ["C", 0.3333, 0.6667, 0.4389], ["C", 0.3333, 0.1667, 0.4389], ["C", 0.5, 0.5, 0.4389], ["C", 0.6667, 0.8333, 0.4389], ["C", 0.5, 1.0, 0.4389], ["C", 0.6667, 0.3333, 0.4389], ["C", 0.8333, 0.6667, 0.4389], ["C", 0.8333, 0.1667, 0.4389], ["Si", 1.0, 0.5, 0.3956], ["Si", 0.1667, 0.8333, 0.3956], ["Si", 0.0, 0.0, 0.3956], ["Si", 0.1667, 0.3333, 0.3956], ["Si", 0.3333, 0.6667, 0.3956], ["Si", 0.3333, 0.1667, 0.3956], ["Si", 0.5, 0.5, 0.3956], ["Si", 0.6667, 0.8333, 0.3956], ["Si", 0.5, 1.0, 0.3956], ["Si", 0.6667, 0.3333, 0.3956], ["Si", 0.8333, 0.6667, 0.3956], ["Si", 0.8333, 0.1667, 0.3956], ["C", 0.1667, 0.6667, 0.3812], ["C", 0.3333, 0.0, 0.3812], ["C", 0.1667, 0.1667, 0.3812], ["C", 0.3333, 0.5, 0.3812], ["C", 0.5, 0.8333, 0.3812], ["C", 0.5, 0.3333, 0.3812], ["C", 0.6667, 0.6667, 0.3812], ["C", 0.8333, 0.0, 0.3812], ["C", 0.6667, 0.1667, 0.3812], ["C", 0.8333, 0.5, 0.3812], ["C", 0.0, 0.8333, 0.3812], ["C", 0.0, 0.3333, 0.3812], ["H", 0.1667, 0.6667, 0.3568], ["H", 0.3333, 0.0, 0.3568], ["H", 0.1667, 0.1667, 0.3568], ["H", 0.3333, 0.5, 0.3568], ["H", 0.5, 0.8333, 0.3568], ["H", 0.5, 0.3333, 0.3568], ["H", 0.6667, 0.6667, 0.3568], ["H", 0.8333, 0.0, 0.3568], ["H", 0.6667, 0.1667, 0.3568], ["H", 0.8333, 0.5, 0.3568], ["H", 0.0, 0.8333, 0.3568], ["H", 0.0, 0.3333, 0.3568], ["Si", 0.9985, 0.5044, 0.001], ["Si", 0.1675, 0.8317, 0.9989], ["Si", 0.9989, 0.0016, 0.9994], ["Si", 0.1647, 0.334, 0.0004], ["Si", 0.336, 0.6708, 0.0008], ["Si", 0.3287, 0.1682, 0.998], ["Si", 0.4991, 0.5013, 0.9996], ["Si", 0.6662, 0.8368, 0.9998], ["Si", 0.4999, 0.0061, 0.001], ["Si", 0.666, 0.3387, 0.9993], ["Si", 0.8322, 0.6685, 0.9996], ["Si", 0.8316, 0.1695, 0.0005], ["C", 0.1678, 0.6677, 0.0145], ["C", 0.3307, 0.0022, 0.0133], ["C", 0.1648, 0.1684, 0.0142], ["C", 0.3324, 0.5016, 0.014], ["C", 0.5001, 0.8373, 0.0147], ["C", 0.4969, 0.3336, 0.0133], ["C", 0.6654, 0.6689, 0.0136], ["C", 0.8328, 0.0019, 0.014], ["C", 0.6662, 0.1714, 0.0143], ["C", 0.8327, 0.5028, 0.0148], ["C", 0.0011, 0.8349, 0.0131], ["C", 0.9999, 0.3368, 0.0142], ["Si", 0.1669, 0.6668, 0.0575], ["Si", 0.3324, 0.0005, 0.0569], ["Si", 0.1664, 0.1669, 0.0572], ["Si", 0.333, 0.5, 0.0574], ["Si", 0.5, 0.8339, 0.0576], ["Si", 0.4991, 0.3329, 0.0568], ["Si", 0.6664, 0.6669, 0.057], ["Si", 0.8332, 0.0, 0.0572], ["Si", 0.6665, 0.1677, 0.0574], ["Si", 0.833, 0.5003, 0.0575], ["Si", 0.0004, 0.8335, 0.0568], ["Si", 0.0001, 0.3339, 0.0575], ["C", 0.1667, 0.5, 0.0717], ["C", 0.3333, 0.8333, 0.0717], ["C", 0.1667, 1.0, 0.0717], ["C", 0.3333, 0.3333, 0.0717], ["C", 0.5, 0.6667, 0.0717], ["C", 0.5, 0.1667, 0.0717], ["C", 0.6667, 0.5, 0.0717], ["C", 0.8333, 0.8333, 0.0717], ["C", 0.6667, 1.0, 0.0717], ["C", 0.8333, 0.3333, 0.0717], ["C", 0.0, 0.6667, 0.0717], ["C", 0.0, 0.1667, 0.0717], ["Si", 0.1667, 0.5, 0.1149], ["Si", 0.3333, 0.8333, 0.1149], ["Si", 0.1667, 1.0, 0.1149], ["Si", 0.3333, 0.3333, 0.1149], ["Si", 0.5, 0.6667, 0.1149], ["Si", 0.5, 0.1667, 0.1149], ["Si", 0.6667, 0.5, 0.1149], ["Si", 0.8333, 0.8333, 0.1149], ["Si", 0.6667, 1.0, 0.1149], ["Si", 0.8333, 0.3333, 0.1149], ["Si", 0.0, 0.6667, 0.1149], ["Si", 0.0, 0.1667, 0.1149], ["C", 0.1667, 0.6667, 0.1293], ["C", 0.3333, 0.0, 0.1293], ["C", 0.1667, 0.1667, 0.1293], ["C", 0.3333, 0.5, 0.1293], ["C", 0.5, 0.8333, 0.1293], ["C", 0.5, 0.3333, 0.1293], ["C", 0.6667, 0.6667, 0.1293], ["C", 0.8333, 0.0, 0.1293], ["C", 0.6667, 0.1667, 0.1293], ["C", 0.8333, 0.5, 0.1293], ["C", 0.0, 0.8333, 0.1293], ["C", 0.0, 0.3333, 0.1293], ["Si", 0.1667, 0.6667, 0.1724], ["Si", 0.3333, 0.0, 0.1724], ["Si", 0.1667, 0.1667, 0.1724], ["Si", 0.3333, 0.5, 0.1724], ["Si", 0.5, 0.8333, 0.1724], ["Si", 0.5, 0.3333, 0.1724], ["Si", 0.6667, 0.6667, 0.1724], ["Si", 0.8333, 0.0, 0.1724], ["Si", 0.6667, 0.1667, 0.1724], ["Si", 0.8333, 0.5, 0.1724], ["Si", 0.0, 0.8333, 0.1724], ["Si", 0.0, 0.3333, 0.1724], ["C", 1.0, 0.5, 0.1867], ["C", 0.1667, 0.8333, 0.1867], ["C", 0.0, 0.0, 0.1867], ["C", 0.1667, 0.3333, 0.1867], ["C", 0.3333, 0.6667, 0.1867], ["C", 0.3333, 0.1667, 0.1867], ["C", 0.5, 0.5, 0.1867], ["C", 0.6667, 0.8333, 0.1867], ["C", 0.5, 1.0, 0.1867], ["C", 0.6667, 0.3333, 0.1867], ["C", 0.8333, 0.6667, 0.1867], ["C", 0.8333, 0.1667, 0.1867], ["Si", 1.0, 0.5, 0.2299], ["Si", 0.1667, 0.8333, 0.2299], ["Si", 0.0, 0.0, 0.2299], ["Si", 0.1667, 0.3333, 0.2299], ["Si", 0.3333, 0.6667, 0.2299], ["Si", 0.3333, 0.1667, 0.2299], ["Si", 0.5, 0.5, 0.2299], ["Si", 0.6667, 0.8333, 0.2299], ["Si", 0.5, 1.0, 0.2299], ["Si", 0.6667, 0.3333, 0.2299], ["Si", 0.8333, 0.6667, 0.2299], ["Si", 0.8333, 0.1667, 0.2299], ["C", 0.1667, 0.6667, 0.2443], ["C", 0.3333, 0.0, 0.2443], ["C", 0.1667, 0.1667, 0.2443], ["C", 0.3333, 0.5, 0.2443], ["C", 0.5, 0.8333, 0.2443], ["C", 0.5, 0.3333, 0.2443], ["C", 0.6667, 0.6667, 0.2443], ["C", 0.8333, 0.0, 0.2443], ["C", 0.6667, 0.1667, 0.2443], ["C", 0.8333, 0.5, 0.2443], ["C", 0.0, 0.8333, 0.2443], ["C", 0.0, 0.3333, 0.2443], ["H", 0.1667, 0.6667, 0.2687], ["H", 0.3333, 0.0, 0.2687], ["H", 0.1667, 0.1667, 0.2687], ["H", 0.3333, 0.5, 0.2687], ["H", 0.5, 0.8333, 0.2687], ["H", 0.5, 0.3333, 0.2687], ["H", 0.6667, 0.6667, 0.2687], ["H", 0.8333, 0.0, 0.2687], ["H", 0.6667, 0.1667, 0.2687], ["H", 0.8333, 0.5, 0.2687], ["H", 0.0, 0.8333, 0.2687], ["H", 0.0, 0.3333, 0.2687], ["O", 0.3048, 0.8405, 0.7165], ["O", 0.1508, 0.8393, 0.7914], ["O", 0.805, 0.278, 0.7381], ["Zr", 0.8155, 0.0769, 0.878], ["Zr", 0.7852, 0.5104, 0.931], ["O", 0.565, 0.7239, 0.8487], ["O", 0.8043, 0.7925, 0.714], ["O", 0.7138, 0.6193, 0.8055], ["O", 0.3467, 0.6777, 0.9622], ["O", 0.0109, 0.5607, 0.7238], ["O", 0.6354, 0.9639, 0.7139], ["O", 0.3161, 0.7974, 0.9106], ["O", 0.3078, 0.1661, 0.9608], ["Zr", 0.8436, 0.3045, 0.8206], ["O", 0.5687, 0.575, 0.7161], ["O", 0.1646, 0.3362, 0.9615], ["O", 0.6911, 0.4294, 0.7576], ["O", 0.1301, 0.3661, 0.7492], ["Zr", 0.932, 0.0171, 0.8131], ["Zr", 0.3023, 0.0121, 0.6931], ["O", 0.3293, 0.3083, 0.7253], ["Zr", 0.6648, 0.164, 0.6907], ["O", 0.1279, 0.9857, 0.8992], ["O", 0.8139, 0.1357, 0.6641], ["O", 0.9016, 0.1899, 0.789], ["Zr", 0.3391, 0.4974, 0.9339], ["O", 0.8229, 0.3591, 0.9132], ["O", 0.4211, 0.2298, 0.7825], ["Zr", 0.9653, 0.3283, 0.9332], ["O", 0.2497, 0.4078, 0.8081], ["O", 0.7711, 0.0233, 0.8346], ["Ge", 0.8845, 0.4977, 0.7526], ["Zr", 0.4297, 0.6122, 0.8081], ["Zr", 0.2426, 0.3503, 0.855], ["O", 0.6404, 0.2239, 0.8053], ["O", 0.4447, 0.3926, 0.8432], ["O", 0.0726, 0.1598, 0.8455], ["O", 0.9078, 0.6794, 0.762], ["O", 0.9897, 0.9997, 0.6629], ["O", 0.8594, 0.8792, 0.7744], ["O", 0.9508, 0.4834, 0.7893], ["O", 0.6018, 0.9567, 0.8937], ["O", 0.8265, 0.6605, 0.9626], ["O", 0.4979, 0.0166, 0.6636], ["Zr", 0.4627, 0.8127, 0.7382], ["O", 0.4982, 0.6756, 0.9067], ["O", 0.5124, 0.515, 0.6621], ["O", 0.813, 0.6456, 0.663], ["Zr", 0.0507, 0.9072, 0.7584], ["O", 0.6709, 0.3596, 0.9625], ["Ge", 0.9479, 0.2431, 0.7508], ["Zr", 0.693, 0.6628, 0.759], ["O", 0.1926, 0.345, 0.6642], ["O", 0.5682, 0.7535, 0.7699], ["O", 0.8147, 0.8765, 0.8874], ["O", 0.5032, 0.0087, 0.9635], ["O", 0.8976, 0.2816, 0.8612], ["O", 0.3142, 0.6918, 0.7864], ["O", 0.4814, 0.4898, 0.7797], ["O", 0.9998, 0.5147, 0.9627], ["O", 0.0043, 0.0087, 0.9622], ["Zr", 0.346, 0.452, 0.6964], ["O", 0.3826, 0.8803, 0.8355], ["O", 0.1604, 0.5237, 0.9196], ["O", 0.4984, 0.1442, 0.7173], ["O", 0.1812, 0.8285, 0.6638], ["O", 0.0506, 0.706, 0.8524], ["O", 0.9995, 0.671, 0.9143], ["Zr", 0.5218, 0.8759, 0.9372], ["O", 0.484, 0.4999, 0.962], ["O", 0.2921, 0.5701, 0.8537], ["O", 0.4487, 0.9655, 0.7705], ["Ge", 0.6509, 0.7111, 0.8827], ["O", 0.6556, 0.8436, 0.9624], ["Zr", 0.2697, 0.3042, 0.7687], ["Zr", 0.147, 0.1266, 0.931], ["O", 0.119, 0.0973, 0.7818], ["O", 0.9319, 0.8461, 0.835], ["Ge", 0.6814, 0.6607, 0.684], ["Zr", 0.5579, 0.1911, 0.7622], ["Zr", 0.8445, 0.9814, 0.6935], ["O", 0.1776, 0.816, 0.9617], ["O", 0.0172, 0.5144, 0.6627], ["Zr", 0.9304, 0.6616, 0.8159], ["O", 0.6744, 0.8111, 0.6634], ["O", 0.3277, 0.6118, 0.7189], ["O", 0.3287, 0.159, 0.6623], ["O", 0.7301, 0.6055, 0.8923], ["Ge", 0.3175, 0.8505, 0.7983], ["Zr", 0.5862, 0.4014, 0.8128], ["Zr", 0.9805, 0.805, 0.8814], ["O", 0.1436, 0.9856, 0.7199], ["Ge", 0.1509, 0.6808, 0.9344], ["O", 0.6792, 0.3177, 0.6633], ["Zr", 0.1708, 0.6484, 0.6926], ["Zr", 0.3979, 0.7708, 0.8705], ["O", 0.8374, 0.1838, 0.9637], ["O", 0.7844, 0.4601, 0.8341], ["O", 0.2782, 0.3372, 0.9027], ["O", 0.3239, 0.6507, 0.6625], ["O", 0.9801, 0.1683, 0.9105], ["O", 0.9366, 0.1061, 0.7278]]}, "definitions": "The barrier for holes is the channel's valence edge less the insulator's, and that for electrons is the insulator's conduction edge less the channel's. By our own rule, the glass's valence edge passes over one filled level for every 20 anions, which in oxides usually puts it 0.2 to 0.7 eV under the highest, and with nitrogen can put it further. Its conduction edge passes over up to as many empty levels that are spread over fewer than ten atoms.", "run_times": ["r²SCAN and HSE06 on the channel's crystal (8 atoms): 8 s on 16 vCPUs (Intel Xeon).", "melt, quench and vibrations of the glass with PET-MAD, 6 runs (105 atoms): 1,757 to 3,074 s each on 4 vCPUs (AMD EPYC).", "r²SCAN relaxation of the glass in the DFT code, 6 runs (105 atoms): 167 to 438 s each on 16 vCPUs (AMD EPYC, Intel Xeon).", "levels of the glass in the DFT code, once with HSE06 and twice with dielectric-dependent PBE0, 6 runs (105 atoms): 314 to 462 s each on 16 vCPUs (AMD EPYC, Intel Xeon).", "melt and quench of the insulator on the channel with PET-MAD, 10 runs (270 atoms): 740 to 2,400 s each on 16 vCPUs (AMD EPYC, Intel Xeon).", "r²SCAN relaxation of the stack in the DFT code, 10 runs (366 atoms): 215 to 810 s each on 16 vCPUs (AMD EPYC, Intel Xeon)."]}